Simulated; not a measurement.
{"molecule": "SiH(OEt)3", "what": "How triethoxysilane ionises, takes up an electron and breaks into ions, in the gas", "formula": "C6H16O3Si", "ligands": {"OEt": "ethoxo"}, "about": "Each species is calculated as one molecule in vacuum, in its lowest form found. Molecules are chosen to fill series, and some have never been made.", "series": ["The ions of Si(OEt)3X, in the gas", "The ions of SiHX3, in the gas", "The ions of SiH₄₋ₙ(OEt)ₙ, in the gas", "The ions of SiH(OEt)ₙ, in the gas", "Ions by the loss of X from Si(OEt)3X, in the gas", "Ions by the loss of H from SiHX3, in the gas", "Ions by the loss of H from SiH₄₋ₙ(OEt)ₙ, in the gas", "Ions by the loss of H from SiH(OEt)ₙ, in the gas", "Ions by the loss of OEt from Si(OEt)3X, in the gas", "Ions by the loss of X from SiHX3, in the gas", "Ions by the loss of OEt from SiH₄₋ₙ(OEt)ₙ, in the gas", "Ions by the loss of OEt from SiH(OEt)ₙ, in the gas"], "method": {"program": "PySCF 2.15.1, with density fitting. Our own code converges most of its orbitals, by direct minimisation, moves the atoms, and does some of its sums in a faster order.", "structures": "Relaxed in ωB97X-D3(BJ) and def2-TZVP (def2-SVP on C and H past 12 atoms), with core potentials beyond Kr, and with diffuse s and p functions for an anion. Differences of its forces gave the harmonic vibrations. Hirshfeld's charges and spins rest on spherical, spin-restricted Hartree–Fock atoms in their ground configurations, with fractional fillings.", "search": "A neutral's shapes, conformers and spins were searched with the learned potential OrbMol-v2, and then with DFT. Each ion was relaxed in its likely spins, first in def2-SVP, from the neutral's structure, from forms that the potential proposed and, with up to 8 atoms, from stretched and bent ones. It's the lowest form that any start reached, even if its bonds changed. Other isomers weren't searched for, and may lie lower.", "energies": "Differences of single points on those structures, with all electrons and scalar relativity (X2C), in x2c-TZVPPall with diffuse s, p and d functions (on H, x2c-TZVPall with a diffuse s). Each electronic state is the lowest found in ωB97X-D3(BJ), and the other methods start from it. Open shells are unrestricted, and so is a singlet where that was found to lower it. The main method is ωB97M-V, whose VV10 term is added after convergence, and B2GP-PLYP is a double hybrid. Each species has the spin that is lowest in ωB97M-V, unless all three other functionals put another lower. PBE0, and r²SCAN more so, tend to spread a hole or an extra electron too widely, which makes such ions too stable. An anion counts only if it holds its electron, in ωB97M-V and at its own structure, since the energy of one that doesn't depends on the basis.", "shared_terms": "Every method's value includes the same spin–orbit shift, from two-component X2C with Boettger's screening, in a split-valence basis, with 30% exact and 70% non-collinear Slater exchange, whose spin part is scaled where a transition metal's spin would otherwise change. In tests that scaling itself lowered a state by up to 0.14 eV (2% of an ionisation energy), and which states had it isn't recorded. The shift can also miss much of a degenerate level's lowering, which matters most in small radicals of heavy metals. Adiabatic values and thresholds are for 0 K, with the same unscaled zero-point energies. Vertical ones have none. An affinity is positive where the anion lies below the neutral.", "neutrals_whose_search_was_refined_in_PBE0-D3(BJ)_in_dft": ["SiH(OEt)3", "Si(OEt)3", "SiH(OEt)2", "OEt"]}, "checks_against_measurements": ["On 58 measured vertical ionisation energies of main-group molecules (all closed-shell, and mostly halides, hydrides and organics), ωB97M-V is off by a mean of 0.14 eV (1.3%), which passes the limit of 3% that was set beforehand, as do its trends. It had no case like this one, so this counts as unchecked.", "On 34 measured adiabatic ionisation energies of main-group molecules (mostly small hydrides, halides and alkyls, and none of Ga, In, Sn or Zn), ωB97M-V is off by a mean of 0.16 eV (1.6%), which passes the limit of 3% that was set beforehand, as do its trends. It had no case like this one, so this counts as unchecked.", "On 16 measured thresholds of dissociative ionisation (of halomethanes, three hydrides and three carbonyls), ωB97M-V is off by a mean of 0.25 eV (2.1%), which passes the limit of 3% that was set beforehand, as do its trends. It had no case like this one, so this counts as unchecked.", "Vertical affinities and the other thresholds have no check of their own."], "check_of_the_search": "120 of these molecules, of up to 25 atoms, were drawn at random and calculated again from other starts, with twice the search. Of 63 main-group ones, 59 kept their ionisation energies and adiabatic affinity within 0.05 eV (about 0.5% of an ionisation energy), and in 1 a value changed by over 0.2 eV or only one search found the ion. Of 57 with a transition metal, 54 kept their ionisation energies and adiabatic affinity within 0.05 eV (about 0.5% of an ionisation energy), and in none a value changed by over 0.2 eV or only one search found the ion.", "check_in_a_second_code": "Psi4 1.11 repeated ωB97M-V's single points for 56 small molecules drawn at random, from its own first guess and with no search for the electronic state. Of 99 adiabatic ionisation energies and affinities, 88 agree within 0.02 eV (about 0.2% of an ionisation energy, or 1% of an affinity), and 9 differ by over 0.1 eV. In 8 of those Psi4's total energies are the higher, as they would be if it stopped in a higher state. The median difference is 0.3 meV. ", "doubts": ["Some of these results are doubtful; see the notes after them."], "ionisation": {"vertical_ionisation_energy": {"eV": {"ωB97M-V": 10.28, "PBE0-D3(BJ)": 9.77, "r²SCAN-D4": 9.34, "B2GP-PLYP-D3(BJ)": 10.2}, "agreement": "They agree on its sign, and span 0.94 eV (9% of ωB97M-V's).", "of_which_eV": {"spin–orbit": 0.0}}, "adiabatic_ionisation_energy": {"eV": {"ωB97M-V": 9.48, "PBE0-D3(BJ)": 9.25, "r²SCAN-D4": 9.03, "B2GP-PLYP-D3(BJ)": 9.54}, "agreement": "They agree on its sign, and span 0.51 eV (5% of ωB97M-V's).", "of_which_eV": {"zero-point": -0.07, "spin–orbit": 0.0}}, "the_ion's_relaxation_from_the_neutral's_structure_in_ωB97M-V_eV": -0.73, "the_orbital_that_is_emptied_in_ωB97M-V": {"percent_on": {"O 2p": 73, "C 2p": 16, "H 1s": 8}, "rms_radius_Å": 2.1, "without_that_electron_it_is_a": "doublet"}}, "attachment": {"notes": ["At the neutral's structure, SiH(OEt)3⁻ isn't bound in these calculations, so no vertical affinity is given.", "No form of SiH(OEt)3⁻ was found that holds its electron and lies less than 1 eV above SiH(OEt)3, in ωB97X-D3(BJ) and without zero-point energy."]}, "breaking": {"a_threshold_is": "The least energy that an electron has to bring, for two parts at rest in their lowest forms. An ion can appear later than that, since no barrier or rate of breaking is calculated, and attachment happens only at the molecule's resonances, which aren't calculated either. A negative threshold means that the step gives out energy. To break a bond into neutrals or an ion pair, an electron usually has to excite the molecule first, which can take several eV more than the energy given. Only the breaks that are listed were calculated, and another, such as one within a ligand or the loss of H2 or HX, may need less.", "breaks": [{"parts": [{"species": "Si(OEt)3", "name": "triethoxosilicon", "spins": {"Si(OEt)3": "doublet", "Si(OEt)3⁺": "singlet", "Si(OEt)3⁻": "singlet"}, "in_ωB97M-V_eV": {"adiabatic ionisation energy": 5.68, "adiabatic electron affinity": 1.59}}, {"species": "H", "name": "hydrogen atom", "spins": {"H": "doublet", "H⁺": "singlet", "H⁻": "singlet"}, "in_ωB97M-V_eV": {"adiabatic ionisation energy": 13.45, "adiabatic electron affinity": 0.76}}], "thresholds": [{"bond dissociation energy at 0 K": "SiH(OEt)3 → Si(OEt)3 + H", "eV": {"ωB97M-V": 4.18, "PBE0-D3(BJ)": 3.91, "r²SCAN-D4": 3.9, "B2GP-PLYP-D3(BJ)": 4.05}, "agreement": "They agree on its sign, and span 0.28 eV (7% of ωB97M-V's).", "of_which_eV": {"zero-point": -0.27, "spin–orbit": 0.0}}, {"dissociative ionisation": "e⁻ + SiH(OEt)3 → Si(OEt)3⁺ + H + 2 e⁻", "eV": {"ωB97M-V": 9.86, "PBE0-D3(BJ)": 9.8, "r²SCAN-D4": 9.81, "B2GP-PLYP-D3(BJ)": 9.76}, "agreement": "They agree on its sign, and span 0.10 eV (1% of ωB97M-V's).", "of_which_eV": {"zero-point": -0.23, "spin–orbit": 0.0}, "dissociation_energy_of_SiH(OEt)3⁺_into_these_in_ωB97M-V_eV": 0.38}, {"dissociative ionisation": "e⁻ + SiH(OEt)3 → Si(OEt)3 + H⁺ + 2 e⁻", "eV": {"ωB97M-V": 17.63, "PBE0-D3(BJ)": 17.55, "r²SCAN-D4": 17.5, "B2GP-PLYP-D3(BJ)": 17.62}, "agreement": "They agree on its sign, and span 0.13 eV (1% of ωB97M-V's).", "of_which_eV": {"zero-point": -0.27, "spin–orbit": 0.0}, "dissociation_energy_of_SiH(OEt)3⁺_into_these_in_ωB97M-V_eV": 8.15}, {"dissociative attachment": "e⁻ + SiH(OEt)3 → Si(OEt)3⁻ + H", "eV": {"ωB97M-V": 2.59, "PBE0-D3(BJ)": 2.57, "r²SCAN-D4": 2.63, "B2GP-PLYP-D3(BJ)": 2.7}, "agreement": "They agree on its sign, and span 0.13 eV (5% of ωB97M-V's).", "of_which_eV": {"zero-point": -0.34, "spin–orbit": 0.0}}, {"dissociative attachment": "e⁻ + SiH(OEt)3 → Si(OEt)3 + H⁻", "eV": {"ωB97M-V": 3.42, "PBE0-D3(BJ)": 3.33, "r²SCAN-D4": 3.22, "B2GP-PLYP-D3(BJ)": 3.54}, "agreement": "They agree on its sign, and span 0.32 eV (9% of ωB97M-V's).", "of_which_eV": {"zero-point": -0.27, "spin–orbit": 0.0}}, {"ion pair": "e⁻ + SiH(OEt)3 → Si(OEt)3⁺ + H⁻ + e⁻", "eV": {"ωB97M-V": 9.1, "PBE0-D3(BJ)": 9.21, "r²SCAN-D4": 9.13, "B2GP-PLYP-D3(BJ)": 9.25}, "agreement": "They agree on its sign, and span 0.15 eV (2% of ωB97M-V's).", "of_which_eV": {"zero-point": -0.23, "spin–orbit": 0.0}}]}, {"parts": [{"species": "SiH(OEt)2", "name": "diethoxohydridosilicon", "spins": {"SiH(OEt)2": "doublet", "SiH(OEt)2⁺": "singlet", "SiH(OEt)2⁻": "singlet"}, "in_ωB97M-V_eV": {"adiabatic ionisation energy": 6.04, "adiabatic electron affinity": 1.41}}, {"species": "OEt", "name": "ethoxyl radical", "spins": {"OEt": "doublet", "OEt⁺": "singlet", "OEt⁻": "singlet"}, "in_ωB97M-V_eV": {"adiabatic ionisation energy, to OEt⁺ (rearranged)": 6.28, "adiabatic electron affinity": 1.55}, "notes": ["OEt⁺ has 1 stretched or broken C–H bond (1.89 Å) and 1 new O–H contact at a bonding distance (0.98 Å).", "In the search's def2-SVP, the lowest form with the neutral's bonds is a triplet 3.9 eV higher, which may not be a minimum."]}], "thresholds": [{"bond dissociation energy at 0 K": "SiH(OEt)3 → SiH(OEt)2 + OEt", "eV": {"ωB97M-V": 5.22, "PBE0-D3(BJ)": 4.89, "r²SCAN-D4": 4.84, "B2GP-PLYP-D3(BJ)": 5.2}, "agreement": "They agree on its sign, and span 0.38 eV (7% of ωB97M-V's).", "of_which_eV": {"zero-point": -0.26, "spin–orbit": 0.0}}, {"dissociative ionisation": "e⁻ + SiH(OEt)3 → SiH(OEt)2⁺ + OEt + 2 e⁻", "eV": {"ωB97M-V": 11.26, "PBE0-D3(BJ)": 11.13, "r²SCAN-D4": 11.14, "B2GP-PLYP-D3(BJ)": 11.28}, "agreement": "They agree on its sign, and span 0.15 eV (1% of ωB97M-V's).", "of_which_eV": {"zero-point": -0.2, "spin–orbit": 0.0}, "dissociation_energy_of_SiH(OEt)3⁺_into_these_in_ωB97M-V_eV": 1.78}, {"dissociative ionisation": "e⁻ + SiH(OEt)3 → SiH(OEt)2 + OEt⁺ (rearranged) + 2 e⁻", "eV": {"ωB97M-V": 11.5, "PBE0-D3(BJ)": 11.29, "r²SCAN-D4": 11.28, "B2GP-PLYP-D3(BJ)": 11.49}, "agreement": "They agree on its sign, and span 0.22 eV (2% of ωB97M-V's).", "of_which_eV": {"zero-point": -0.14, "spin–orbit": 0.0}, "dissociation_energy_of_SiH(OEt)3⁺_into_these_in_ωB97M-V_eV": 2.02}, {"dissociative attachment": "e⁻ + SiH(OEt)3 → SiH(OEt)2⁻ + OEt", "eV": {"ωB97M-V": 3.81, "PBE0-D3(BJ)": 3.68, "r²SCAN-D4": 3.71, "B2GP-PLYP-D3(BJ)": 4.01}, "agreement": "They agree on its sign, and span 0.33 eV (9% of ωB97M-V's).", "of_which_eV": {"zero-point": -0.31, "spin–orbit": 0.0}}, {"dissociative attachment": "e⁻ + SiH(OEt)3 → SiH(OEt)2 + OEt⁻", "eV": {"ωB97M-V": 3.67, "PBE0-D3(BJ)": 3.43, "r²SCAN-D4": 3.35, "B2GP-PLYP-D3(BJ)": 3.59}, "agreement": "They agree on its sign, and span 0.32 eV (9% of ωB97M-V's).", "of_which_eV": {"zero-point": -0.25, "spin–orbit": 0.0}}, {"ion pair": "e⁻ + SiH(OEt)3 → SiH(OEt)2⁺ + OEt⁻ + e⁻", "eV": {"ωB97M-V": 9.72, "PBE0-D3(BJ)": 9.67, "r²SCAN-D4": 9.64, "B2GP-PLYP-D3(BJ)": 9.67}, "agreement": "They agree on its sign, and span 0.08 eV (1% of ωB97M-V's).", "of_which_eV": {"zero-point": -0.19, "spin–orbit": 0.0}}]}], "notes": ["In ωB97M-V the lowest dissociative ionisation here is e⁻ + SiH(OEt)3 → Si(OEt)3⁺ + H + 2 e⁻, at 9.86 eV. It's the lowest in the other methods too.", "In ωB97M-V the lowest dissociative attachment here is e⁻ + SiH(OEt)3 → Si(OEt)3⁻ + H, at 2.59 eV. It's the lowest in the other methods too."]}, "structures": [{"species": "SiH(OEt)3", "spin": "singlet", "in_ωB97X-D3(BJ)": {"parts": [{"part": "Si", "count": 1, "Hirshfeld_charge_e": 0.49}, {"part": "H", "count": 1, "distances_Å": {"Si–H": 1.478}, "Hirshfeld_charge_e": -0.08}, {"part": "OEt", "count": 1, "distances_Å": {"Si–O": 1.641}, "Hirshfeld_charge_e": -0.13}, {"part": "OEt", "count": 2, "distances_Å": {"Si–O": 1.631}, "Hirshfeld_charge_e": -0.14}], "angles_degrees": {"H–Si–O": [106, 109, 114], "O–Si–O": [106, 109, 113]}, "zero_point_energy_eV": 6.113, "atoms_Å": "Si 0.000 0.000 0.000; H 0.440 0.343 1.369; C -0.386 -3.463 -0.021; C -0.992 -2.354 0.826; O -1.163 -1.156 0.075; H -1.008 -3.649 -0.910; H -0.320 -4.397 0.560; H 0.626 -3.190 -0.355; H -0.361 -2.162 1.714; H -1.987 -2.651 1.195; C -2.831 1.055 -1.873; C -2.032 1.632 -0.716; O -0.660 1.253 -0.808; H -2.404 1.382 -2.834; H -2.815 -0.044 -1.836; H -3.878 1.393 -1.825; H -2.461 1.301 0.246; H -2.065 2.734 -0.731; C 1.841 0.337 -3.015; C 1.329 -0.818 -2.172; O 1.345 -0.484 -0.783; H 1.865 0.055 -4.080; H 2.860 0.616 -2.705; H 1.189 1.215 -2.896; H 0.308 -1.102 -2.486; H 1.968 -1.707 -2.300"}}, {"species": "SiH(OEt)3⁺", "spin": "doublet", "⟨S²⟩_in_ωB97M-V": 0.75, "starts_relaxed": {"by the learned potential": 40, "by DFT": 3}, "in_ωB97X-D3(BJ)": {"parts": [{"part": "Si", "count": 1, "Hirshfeld_charge_e": 0.56, "Hirshfeld_spin": 0.01}, {"part": "H", "count": 1, "distances_Å": {"Si–H": 1.465}, "Hirshfeld_charge_e": -0.04, "Hirshfeld_spin": 0.0}, {"part": "OEt", "count": 1, "distances_Å": {"Si–O": 1.598}, "Hirshfeld_charge_e": 0.0, "Hirshfeld_spin": 0.07}, {"part": "OEt", "count": 1, "distances_Å": {"Si–O": 1.596}, "Hirshfeld_charge_e": 0.01, "Hirshfeld_spin": 0.01}, {"part": "OEt", "count": 1, "distances_Å": {"Si–O": 1.787}, "Hirshfeld_charge_e": 0.47, "Hirshfeld_spin": 0.91}], "angles_degrees": {"H–Si–O": [102, 116, 119], "O–Si–O": [100, 101, 115]}, "zero_point_energy_eV": 6.042, "atoms_Å": "Si 0.000 0.000 0.000; H -0.047 0.306 1.432; C -0.262 -3.479 0.501; C -1.301 -2.385 0.373; O -0.809 -1.302 -0.453; H 0.028 -3.860 -0.490; H -0.673 -4.317 1.084; H 0.639 -3.116 1.023; H -1.589 -1.983 1.359; H -2.209 -2.749 -0.128; C -2.168 2.170 -0.336; C -1.143 2.033 -1.444; O -0.019 1.211 -1.039; H -2.598 1.190 -0.064; H -1.730 2.634 0.561; H -3.001 2.804 -0.672; H -0.719 3.008 -1.724; H -1.577 1.572 -2.343; C 3.306 0.784 -1.262; C 2.363 -0.491 -1.403; O 1.682 -0.562 -0.218; H 3.893 0.789 -2.192; H 3.962 0.673 -0.390; H 2.680 1.681 -1.187; H 1.697 -0.333 -2.264; H 3.028 -1.367 -1.483"}}], "notes_on_the_results": {"doubts": ["OEt keeps 1 imaginary mode, of up to 64i cm⁻¹, which pushing the atoms that way didn't remove."]}, "run_times": ["ωB97X-D3(BJ) relaxations of a neutral species, with its vibrations, and its single points in four functionals and with spin–orbit coupling, and its ions at that structure, its Hartree–Fock orbitals and its dipole in small fields, in PySCF (26 atoms): 1,027 s on 16 vCPUs (AMD EPYC).", "search over the ions' shapes, conformers and spins, with the learned potential OrbMol-v2, 4 runs (8 to 26 atoms): 68 to 277 s each on 4 vCPUs (AMD EPYC, Intel Xeon).", "ωB97X-D3(BJ) relaxations of a cation, with its vibrations, and its single points in four functionals and with spin–orbit coupling, in PySCF (26 atoms): 1,788 s on 16 vCPUs (AMD EPYC).", "ωB97X-D3(BJ) relaxations of an anion, in PySCF (26 atoms): 599 s on 16 vCPUs (AMD EPYC).", "ωB97X-D3(BJ) relaxations of a neutral species, with its vibrations, and its single points in four functionals and with spin–orbit coupling, and its ions at that structure, its Hartree–Fock orbitals and its dipole in small fields, in PySCF, 2 runs (18 to 25 atoms): 798 to 2,395 s each on 8 vCPUs (AMD EPYC).", "ωB97X-D3(BJ) relaxations of a cation, with its vibrations, and its single points in four functionals and with spin–orbit coupling, in PySCF, 2 runs (18 to 25 atoms): 457 to 1,357 s each on 8 vCPUs (AMD EPYC).", "ωB97X-D3(BJ) relaxations of an anion, with its vibrations, and its single points in four functionals and with spin–orbit coupling, in PySCF, 2 runs (18 to 25 atoms): 941 to 1,851 s each on 8 vCPUs (AMD EPYC).", "ωB97X-D3(BJ) relaxations of a neutral species, with its vibrations, and its single points in four functionals and with spin–orbit coupling, and its ions at that structure, its Hartree–Fock orbitals and its dipole in small fields, in PySCF, 2 runs (1 to 8 atoms): 6 to 363 s each on 4 vCPUs (AMD EPYC).", "ωB97X-D3(BJ) relaxations of a cation, with its vibrations, and its single points in four functionals and with spin–orbit coupling, in PySCF, 2 runs (1 to 8 atoms): 4 to 271 s each on 4 vCPUs (AMD EPYC).", "ωB97X-D3(BJ) relaxations of an anion, with its vibrations, and its single points in four functionals and with spin–orbit coupling, in PySCF, 2 runs (1 to 8 atoms): 4 to 289 s each on 4 vCPUs (AMD EPYC)."]}